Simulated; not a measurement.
{"formula": "CeAm2O6", "space_group": "P-3m1", "property": "electric field gradients and quadrupole couplings", "method": {"name": "r²SCAN", "program": "dft", "known_error": "In our tests on 74 crystals, none a known magnet or with a U, 83 quadrupole couplings lay typically 10% from the measured ones, but small ones can be far off, and in four salts with nearly degenerate d orbitals Fe's Mössbauer splittings were mostly 1.6 to 3 times too large."}, "notes": ["The gradients are for atoms at rest. Vzz is the tensor's principal value of largest size. A coupling is the size of eQVzz/h, for the isotope's tabulated quadrupole moment Q (Stone, IAEA, INDC(NDS)-0833, 2021). A site's number counts its element's sites in the structure's order.", "Spin–orbit coupling is left out, which can move the gradients at and beside Ce and Am. In our tests it moved some heavy elements' by next to nothing, and Bi's in Bi₂Se₃ by over half.", "The gradients are those of the magnetic state, whose order, uneven filling of the orbitals or slight distortion can give a site a gradient or an asymmetry that the structure's symmetry forbids. Where it makes a site's atoms differ, the largest is given. An NQR line leaves out the hyperfine field of that order, which would split it.", "The remaining notes are on the crystal's structure and ground state.", "Nearly all the compounds of Am from which the hull is built are copies of like elements' compounds, so a missing competing phase is likelier than usual.", "r²SCAN leaves the 4f electron of trivalent Ce at the Fermi level, which can make an insulator a metal. A partly filled 4f shell has several states in r²SCAN, and a calculation can end in one that is up to 0.1 eV per atom above the lowest.", "A partly filled 5f shell has several states in r²SCAN, and a calculation can end in one that is up to 0.1 eV per atom above the lowest, with another gap and another ranking of the magnetic orders. In our tests against measurement, r²SCAN bound trivalent americium too weakly, by about 0.8 eV for each Am atom, and tetravalent by 0.4. So it can make americium divalent where it really isn't.", "The ground state's moments on americium are the spins alone, without the orbital moments that spin–orbit coupling brings. In trivalent americium, the usual kind, the orbital moment cancels the spin, so americium may really have no moment.", "r²SCAN can give a metal moments that are too large, or that the real one lacks, and can choose the wrong order."], "caution": "Some of these results are doubtful; see the notes after them.", "values": {"sites": {"Ce": {"Vzz_1e21_V_per_m2": null}, "Am": {"Vzz_1e21_V_per_m2": null}, "O1": {"Vzz_1e21_V_per_m2": -1.5, "asymmetry": 0.0, "Vzz_axis": "along c (towards a neighbouring Ce)", "isotope": "17O", "quadrupole_coupling_size_MHz": 0.929, "highest_NQR_line_MHz": 0.279}, "O2": {"Vzz_1e21_V_per_m2": 0.68, "asymmetry": 0.0, "Vzz_axis": "along c (towards a neighbouring Am)", "isotope": "17O", "quadrupole_coupling_size_MHz": 0.421, "highest_NQR_line_MHz": 0.126}, "O3": {"Vzz_1e21_V_per_m2": -0.18, "asymmetry": 0.0, "Vzz_axis": "along c (towards a neighbouring Am)", "isotope": "17O", "quadrupole_coupling_size_MHz": 0.112, "highest_NQR_line_MHz": 0.034}}}, "structure": {"cell": {"a": 3.806, "c": 9.42}, "sites": [["Ce", "1a", 0, 0, 0], ["Am", "2d", "1/3", "2/3", 0.3346], ["O", "2c", 0, 0, 0.2539], ["O", "2d", "1/3", "2/3", 0.0852], ["O", "2d", "1/3", "2/3", 0.5821]], "relaxed_in": "r²SCAN", "starting_structure": "a guess, made by putting other elements into another crystal's structure, with its cell estimated from like compounds, by learned potentials and a fit to DFT's volumes"}, "ground_state": {"method": "r²SCAN", "program": "dft", "energy_above_hull_meV_per_atom": 11, "magnetic_order": "ferromagnetic", "kind_of_order_is_decided_in_this_method": false}, "notes_on_the_results": {"notes": ["In 10²¹ V/m², Vzz comes out as +3.0 (asymmetry 0.00) at Ce and +0.09 (asymmetry 0.00) at Am. That isn't given as a value, since the f shell may be partly filled, and this calculation can't be relied on for which of its orbitals are filled.", "At O3, a coarser mesh of k-points changes the gradient by 20%.", "By Löwdin's projections, O1's p orbital along the axis of Vzz holds 1.61 electrons, and the two across it 1.59 each on average; O2's p orbital along the axis of Vzz holds 1.60 electrons, and the two across it 1.60 each on average; O3's p orbital along the axis of Vzz holds 1.59 electrons, and the two across it 1.59 each on average. These counts move charge from anions to cations, so they compare only between sites with like neighbours, and to about 0.03 electron. In our tests an imbalance of under 0.2 electron followed the gradient poorly.", "The remaining notes are on the crystal's structure and ground state.", "The magnetic order is undecided, since the lowest states are too close to rank with confidence.", "r²SCAN puts the filled 5f levels of americium too high and the empty ones too low, which can close a gap, and then makes its magnetic order unreliable. Such salts are usually insulators, so the real crystal may well have a gap.", "Spin–orbit coupling takes the ground state's density of states at the Fermi level from 0.58 to 0.70 per eV per atom."]}, "run_times": {"this_property": ["r²SCAN single point with electric field gradients, 2 runs (9 atoms, spin-polarised): 37 s (2,023 k-points) and 60 s (3,888 k-points) on 16 vCPUs (AMD EPYC).", "r²SCAN single point (9 atoms, 882 k-points, spin-polarised): 27 s on 16 vCPUs (Intel Xeon).", "Together these used 33 vCPU-minutes."]}}